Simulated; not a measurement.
{"formula": "Mg6Ag2Zn", "space_group": "Immm", "property": "relaxed structure and formation energy", "method": {"name": "r²SCAN", "program": "dft", "known_error": "On alloys and other crystals with few anions or none in our tests, it missed measured formation enthalpies by 0.05 eV per atom and volumes by 1.5% on average. Its competing phases and elements may have used any of our builds. Put on one zero, their energies agreed within 0.13 meV per atom in nine of ten, but about one magnetic run in fifty ended in another state."}, "notes": ["A learned potential took the relaxation's first steps, and DFT finished it. No distortion of lower symmetry was looked for, except any that an order of spins or orbitals brings, so the crystal may be unstable against one.", "The hull is built from a list of measured and predicted phases of these elements, in the same method. Most of those were relaxed by a learned potential and then loosely by DFT, which in a few left the potential's cell as it was.", "In our tests the cohesive energies of 22 transition metals missed by 0.4 eV per atom on average, and a compound carries its elements' errors in proportion.", "The states at the Fermi level are averaged over about 0.1 eV.", "A label such as Mg1 counts that element's sites, in the structure's order.", "The formation energy is relative to hcp Mg, fcc Ag and hcp Zn.", "Our list of phases has no other structure of this formula, so none was compared."], "structure": {"cell": {"a": 8.454, "b": 9.068, "c": 9.471}, "sites": [["Mg", "8l", 0, 0.218, 0.1653], ["Mg", "8m", 0.3124, 0, 0.253], ["Mg", "8n", 0.3172, 0.2814, 0], ["Ag", "4e", 0.1682, 0, 0], ["Ag", "4i", 0, 0, 0.3555], ["Zn", "2b", 0, 0.5, 0.5], ["Zn", "2d", 0.5, 0, 0.5]], "relaxed_in": "r²SCAN", "before_relaxation": {"source": "a guess, made by putting other elements into a known structure and scaling its cell", "space_group": "Immm", "cell": {"a": 8.515, "b": 8.895, "c": 9.84}, "sites": [["Mg", "8l", 0, 0.1996, 0.1669], ["Mg", "8m", 0.3062, 0, 0.2499], ["Mg", "8n", 0.3126, 0.2858, 0], ["Ag", "4e", 0.1703, 0, 0], ["Ag", "4i", 0, 0, 0.3727], ["Zn", "2b", 0, 0.5, 0.5], ["Zn", "2d", 0.5, 0, 0.5]]}}, "values": {"formation_energy_eV_per_atom": -0.087, "energy_above_hull_meV_per_atom": 54, "cohesive_energy_eV_per_atom": 2.03, "band_gap_eV": 0.0, "states_at_fermi_level_per_eV_per_atom": 0.29, "unenhanced_sommerfeld_coefficient_mJ_per_K2_per_mol_of_atoms": 0.68, "density_g_per_cm3": 3.91, "volume_Å3_per_atom": 20.17, "magnetic_order": "none", "dimensions_of_bonding": 3, "is_polar": false, "nearest_neighbours_Å": {"Mg–Ag": 2.67, "Ag–Zn": 2.81, "Mg–Zn": 2.83}, "neighbours": {"Mg1": "3 Ag (1 at 2.67 and 2 at 2.90 Å), 1 Zn at 3.00 Å and 9 Mg at 3.11 to 3.53 Å", "Mg2": "2 Ag at 2.69 and 2.81 Å, 2 Zn at 2.83 and 2.87 Å and 9 Mg at 3.11 to 3.50 Å", "Mg3": "3 Ag (1 at 2.85 and 2 at 2.86 Å), 2 Zn at 2.98 and 3.33 Å and 9 Mg at 3.09 to 3.53 Å", "Ag1": "8 Mg (2 at 2.69, 2 at 2.85 and 4 at 2.90 Å), 1 Zn at 2.81 Å and 1 Ag at 2.84 Å", "Ag2": "8 Mg (2 at 2.67, 2 at 2.81 and 4 at 2.86 Å) and 1 Ag at 2.74 Å", "Zn1": "2 Ag at 2.81 Å and 8 Mg (4 at 2.87 and 4 at 2.98 Å)", "Zn2": "12 Mg (4 at 2.83, 4 at 3.00 and 4 at 3.33 Å) [icosahedron]"}, "lowest_mixture_of_other_formulas": [{"formula": "Mg26Ag7", "space_group": "Fm-3", "share_of_atoms": 0.458, "formation_energy_eV_per_atom": -0.117, "structure_is_from": "the Materials Project"}, {"formula": "Mg2Ag", "space_group": "Fd-3m", "share_of_atoms": 0.375, "formation_energy_eV_per_atom": -0.16, "structure_is_from": "Alexandria"}, {"formula": "MgZn2", "space_group": "P6_3/mmc", "share_of_atoms": 0.167, "formation_energy_eV_per_atom": -0.165, "structure_is_from": "the Materials Project"}], "energy_above_that_mixture_meV_per_atom": 54}, "notes_on_the_results": {"notes": ["No lower state came from starting with parallel spins.", "Its electrons could fill whole bands, but these overlap the next by at least 1.15 eV."]}, "run_times": {"relaxation_and_ground_state": ["The learned potential PET-MAD, first guess at the structure, which DFT may not use (18 atoms): 10 s on 4 vCPUs (AMD EPYC).", "r²SCAN single point, 2 runs (18 atoms): 30 s (96 k-points, light settings) and 34 s (3×3×3 k-mesh, spin-polarised) on 4 vCPUs (Intel Xeon).", "r²SCAN single point, 3 runs (18 atoms): from 14 s to 27 s (both of those: 96 k-points, spin-polarised, light settings) on 16 vCPUs (Intel Xeon), summing to 57 s.", "r²SCAN relaxation, 2 runs (18 atoms, 6 steps): 14 s (108 k-points) and 35 s (256 k-points) on 16 vCPUs (Intel Xeon).", "r²SCAN single point with band energies (18 atoms, 5×5×5 k-mesh, bands at 102 k-points): 35 s on 16 vCPUs (Intel Xeon).", "Together these used 43 vCPU-minutes."]}}